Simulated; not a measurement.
{"formula": "Na2Cr(CO3)(PO4)", "space_group": "P2_1/m", "property": "electric field gradients and quadrupole couplings", "method": {"name": "r²SCAN+U (U = 1 eV on Cr)", "program": "dft", "known_error": "In our tests on 74 crystals, none a known magnet or with a U, 83 quadrupole couplings lay typically 10% from the measured ones, but small ones can be far off, and in four salts with nearly degenerate d orbitals Fe's Mössbauer splittings were mostly 1.6 to 3 times too large."}, "notes": ["The gradients are for atoms at rest. Vzz is the tensor's principal value of largest size. A coupling is the size of eQVzz/h, for the isotope's tabulated quadrupole moment Q (Stone, IAEA, INDC(NDS)-0833, 2021). A site's number counts its element's sites in the structure's order.", "The gradients are those of the magnetic state, whose order, uneven filling of the orbitals or slight distortion can give a site a gradient or an asymmetry that the structure's symmetry forbids. Where it makes a site's atoms differ, the largest is given. An NQR line leaves out the hyperfine field of that order, which would split it.", "The remaining notes are on the crystal's structure and ground state.", "In our tests on oxides, the gap in r²SCAN with a U missed measured ones by 0.5 eV on average, and was about as often too wide as too narrow.", "r²SCAN+U can choose the wrong magnetic order, or give one to a crystal that really has none."], "values": {"sites": {"Na": {"Vzz_1e21_V_per_m2": 1.0, "asymmetry": 0.66, "Vzz_axis": "at 89° to its shortest bond (to O)", "isotope": "23Na", "quadrupole_coupling_size_MHz": 2.52, "highest_NQR_line_MHz": 1.35}, "Cr": {"Vzz_1e21_V_per_m2": -0.43, "asymmetry": 0.22, "isotope": "53Cr", "quadrupole_coupling_size_MHz": 1.57, "highest_NQR_line_MHz": 0.792}, "C": {"Vzz_1e21_V_per_m2": 2.88, "asymmetry": 0.42}, "P": {"Vzz_1e21_V_per_m2": -1.08, "asymmetry": 0.35}, "O1": {"Vzz_1e21_V_per_m2": 10.6, "asymmetry": 0.05, "isotope": "17O", "quadrupole_coupling_size_MHz": 6.58, "highest_NQR_line_MHz": 1.97}, "O2": {"Vzz_1e21_V_per_m2": -12.4, "asymmetry": 0.76, "isotope": "17O", "quadrupole_coupling_size_MHz": 7.68, "highest_NQR_line_MHz": 2.11}, "O3": {"Vzz_1e21_V_per_m2": 9.21, "asymmetry": 0.53, "isotope": "17O", "quadrupole_coupling_size_MHz": 5.7, "highest_NQR_line_MHz": 1.63}, "O4": {"Vzz_1e21_V_per_m2": 11.0, "asymmetry": 0.04, "isotope": "17O", "quadrupole_coupling_size_MHz": 6.81, "highest_NQR_line_MHz": 2.04}, "O5": {"Vzz_1e21_V_per_m2": 9.35, "asymmetry": 0.37, "isotope": "17O", "quadrupole_coupling_size_MHz": 5.79, "highest_NQR_line_MHz": 1.69}, "O6": {"Vzz_1e21_V_per_m2": 9.84, "asymmetry": 0.25, "isotope": "17O", "quadrupole_coupling_size_MHz": 6.09, "highest_NQR_line_MHz": 1.8}}}, "structure": {"cell": {"a": 5.14, "b": 6.442, "c": 8.869, "beta": 91.45}, "sites": [["Na", "4f", 0.2376, 0.01, 0.2663], ["Cr", "2e", 0.2128, 0.25, 0.8501], ["C", "2e", 0.2809, 0.25, 0.5818], ["P", "2e", 0.7146, 0.25, 0.0757], ["O", "2e", 0.0525, 0.25, 0.6428], ["O", "2e", 0.3176, 0.25, 0.4445], ["O", "2e", 0.4146, 0.25, 0.0481], ["O", "2e", 0.4695, 0.25, 0.6846], ["O", "2e", 0.8488, 0.25, 0.9224], ["O", "4f", 0.2036, 0.558, 0.8325]], "relaxed_in": "r²SCAN+U (U = 1 eV on Cr)", "starting_structure": "a calculated one from the Materials Project"}, "ground_state": {"method": "r²SCAN+U", "program": "dft", "energy_above_hull_meV_per_atom": 4, "magnetic_order": "antiferromagnetic"}, "run_times": {"this_property": ["r²SCAN+U single point with electric field gradients (48 atoms, 72 k-points, spin-polarised): 58 s on 16 vCPUs (AMD EPYC)."]}}